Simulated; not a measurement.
{"formula": "PbTiO3", "space_group": "Imma", "property": "refractive index and optical absorption", "method": {"name": "r²SCAN by independent particles, moved to HSE06's gap, without excitons, local fields, phonons or spin–orbit coupling", "program": "dft", "known_error": "In our tests on 54 crystals with direct gaps over 1.2 eV, it missed the refractive index measured below the gap by 3% on average, while Abbe numbers were about a quarter too high, and absorption near the edge was often only half the measured."}, "notes": ["If p, d or f levels of Pb form a band edge, spin–orbit coupling mixes them, which can brighten a weak or forbidden transition, though not one that parity forbids.", "The onsets share the error of HSE06's gap. In our tests on 25 oxides of early transition metals to which it gave 2 to 4 eV, HSE06 missed the measured gap, mostly an edge of absorption, by 0.4 eV on average, and was usually too wide.", "Coordinates of k are in the reciprocal axes of the conventional cell.", "The remaining notes are on the crystal's structure and ground state.", "A real form can lie above another if it is made at high pressure or temperature. DFT can also misrank two forms, as r²SCAN puts rutile above anatase, and hcp Co above bcc.", "The gap in r²SCAN is typically 20 to 30% too narrow, by our tests."], "caution": "The crystal's structure or ground state is in some doubt; see the notes after the results.", "structure": {"cell": {"a": 5.564, "b": 7.861, "c": 5.57}, "sites": [["Pb", "4e", 0, 0.25, 0.4992], ["Ti", "4a", 0, 0, 0], ["O", "4e", 0, 0.25, 0.9778], ["O", "8g", 0.25, 0.0114, 0.25]], "relaxed_in": "r²SCAN", "starting_structure": "a calculated one from the Open Quantum Materials Database"}, "values": {"refractive_index_at_long_wavelengths": 2.61, "electronic_permittivity": 6.82, "refractive_index_at_589_nm": 2.76, "refractive_index_at_589_nm_by_polarisation": {"along a": 2.75, "along b": 2.76, "along c": 2.76}, "birefringence_at_long_wavelengths": 0.006, "birefringence_at_589_nm": 0.007, "abbe_number": null, "onset_of_direct_absorption_at_1_per_μm_eV": 3.32, "onset_above_band_gap_eV": 0.64, "onset_of_direct_absorption_at_10_per_μm_eV": 3.87, "direct_absorption_at_589_nm_per_μm": 0, "efficiency_of_an_ideal_solar_cell_0.5_μm_thick_by_direct_absorption_percent": 2.5}, "measured": ["Measured on PbTiO3 (P4mm): electronic permittivity 6.25.", "Measured on PbTiO3 (P4mm): electronic permittivity 7 (300 K).", "Measured on PbTiO3 (P4mm): refractive index 2.668 (ceramic, at 633 nm, 300 K, ellipsometry).", "Measured on PbTiO3 (P4mm): refractive index 2.793 (at 488 nm, in the basal plane, 298 K).", "Measured on PbTiO3 (P4mm): refractive index 2.52 (along c, n_infinity, electronic long-wavelength limit).", "Measured on PbTiO3 (P4mm): refractive index 2.668 (ceramic, at 633 nm).", "Measured on PbTiO3 (P4mm): refractive index 2.5637 (at 1152 nm, in the basal plane, 298 K).", "Measured on PbTiO3 (tetragonal, P4mm): refractive index 2.75 (at 589 nm).", "Measured on PbTiO3 (P4mm): refractive index 2.6676 (at 632.8 nm, in the basal plane, 298 K).", "Measured on PbTiO3 (P4mm): refractive index 2.6594 (at 632.8 nm, along c, 298 K)."], "ground_state": {"method": "r²SCAN", "program": "dft", "energy_above_hull_meV_per_atom": 29, "magnetic_order": "none"}, "notes_on_the_results": {"notes": ["Every transition is moved up by 0.82 eV, which makes the least direct gap 2.68 eV, as in HSE06. That is also its band gap.", "The transition across r²SCAN's least direct gap, at the zone-boundary point k = (0, 1, 0), is forbidden or nearly so: its Kane energy 2|p|²/m is under 0.01 eV. The first transition at that point whose mean Kane energy is 1 eV or more lies 1.17 eV higher.", "Direct absorption that is under 1 per μm, but can still matter in a thick piece, begins at the least direct gap of 2.68 eV.", "The polarisations' onsets lie close together: their spread, from where one reaches 1 per μm to where all do, is 0.05 eV.", "Up to 10 eV, the mean ε₂, smoothed by 0.1 eV, has peaks of 12 at 5.1 eV, 9.1 at 6.6 eV, 9.9 at 7.8 eV and 8.2 at 8.8 eV.", "The mean index rises by 0.1212 from 656 to 486 nm, for an Abbe number of 14.5, which doesn't count, since the crystal absorbs at or near those wavelengths.", "Sunlight (AM1.5G) offers 4.2 mA/cm² above the band gap of 2.68 eV, of which a film 500 nm thick on a mirror, with no reflection at its front, absorbs 1.2. With only the radiative loss of a perfect absorber with that gap, a film's efficiency would be 2.5%.", "The remaining notes are on the crystal's structure and ground state.", "The crystal's relaxation began in space group Pnma with 20 atoms in the primitive cell, and ended within 0.03 Å of the higher symmetry of space group Imma.", "The crystal lies 29 meV per atom above another structure of this formula, a measured one (COD 2107521) in space group P4mm."]}, "run_times": {"this_property": ["HSE06 single point with band energies (10 atoms, 4×4×4 k-mesh, bands at 2 k-points): 15 s on 16 vCPUs (AMD EPYC).", "r²SCAN single point with independent-particle optics (10 atoms, 5×5×5 k-mesh, 83 bands, k·p interpolation between the k-points): 64 s on 4 vCPUs (AMD EPYC).", "r²SCAN single point with independent-particle optics (10 atoms, 5×5×5 k-mesh, 1 k-point for the optics, 25 empty bands): 9 s on 4 vCPUs (AMD EPYC).", "Together these used 8.9 vCPU-minutes."]}}